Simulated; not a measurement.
{"formula": "MnC6O6N2H6S2F6", "space_group": "P-1", "property": "electric field gradients and quadrupole couplings", "method": {"name": "r²SCAN+U+rVV10 (U = 1.7 eV on Mn)", "program": "dft", "known_error": "In our tests on 74 crystals, none a known magnet or with a U, 83 quadrupole couplings lay typically 10% from the measured ones, but small ones can be far off, and in four salts with nearly degenerate d orbitals Fe's Mössbauer splittings were mostly 1.6 to 3 times too large."}, "notes": ["The gradients are for atoms at rest. Vzz is the tensor's principal value of largest size. A coupling is the size of eQVzz/h, for the isotope's tabulated quadrupole moment Q (Stone, IAEA, INDC(NDS)-0833, 2021). A site's number counts its element's sites in the structure's order.", "The gradients are those of the magnetic state, whose order, uneven filling of the orbitals or slight distortion can give a site a gradient or an asymmetry that the structure's symmetry forbids. Where it makes a site's atoms differ, the largest is given. An NQR line leaves out the hyperfine field of that order, which would split it.", "Our tests had no ²H, and no ¹⁴N in a molecule. Where water or a CH₃, NH₃ or NH₄ group turns, a measured coupling is an average, and can be far smaller.", "The remaining notes are on the crystal's structure and ground state.", "In our tests on oxides of divalent Mn or Ni, the gap in r²SCAN with a U was mostly too narrow, by up to 1.8 eV.", "r²SCAN+U+rVV10 can choose the wrong magnetic order, or give one to a crystal that really has none."], "caution": "The crystal's structure or ground state is in some doubt; see the notes after the results.", "structure": {"cell": {"a": 5.145, "b": 8.052, "c": 8.823, "alpha": 77.67, "beta": 75.42, "gamma": 75.4}, "sites": [["Mn", "1a", 0, 0, 0], ["C", "2i", 0.0794, 0.2991, 0.1617], ["C", "2i", 0.2306, 0.4123, 0.1906], ["C", "2i", 0.4168, 0.7813, 0.4259], ["O", "2i", 0.2153, 0.8246, 0.1738], ["O", "2i", 0.3384, 0.3712, 0.8206], ["O", "2i", 0.3844, 0.0547, 0.8488], ["N", "2i", 0.0358, 0.7924, 0.8665], ["H", "2i", 0.1272, 0.4651, 0.2993], ["H", "2i", 0.2414, 0.5197, 0.0921], ["H", "2i", 0.4376, 0.3401, 0.2001], ["S", "2i", 0.4883, 0.7941, 0.2088], ["F", "2i", 0.2755, 0.932, 0.4694], ["F", "2i", 0.2726, 0.6584, 0.4963], ["F", "2i", 0.3458, 0.2608, 0.5255]], "relaxed_in": "r²SCAN+U+rVV10 (U = 1.7 eV on Mn)", "starting_structure": "a measured one from the Crystallography Open Database"}, "values": {"sites": {"Mn": {"Vzz_1e21_V_per_m2": -2.16, "asymmetry": 0.15, "Vzz_axis": "at 74° to its shortest bond (to O)", "isotope": "55Mn", "quadrupole_coupling_size_MHz": 17.3, "highest_NQR_line_MHz": 5.16}, "C1": {"Vzz_1e21_V_per_m2": -4.58, "asymmetry": 0.08}, "C2": {"Vzz_1e21_V_per_m2": 2.24, "asymmetry": 0.06}, "C3": {"Vzz_1e21_V_per_m2": -3.55, "asymmetry": 0.04}, "O1": {"Vzz_1e21_V_per_m2": 12.7, "asymmetry": 0.29, "isotope": "17O", "quadrupole_coupling_size_MHz": 7.86, "highest_NQR_line_MHz": 2.32}, "O2": {"Vzz_1e21_V_per_m2": 11.5, "asymmetry": 0.28, "isotope": "17O", "quadrupole_coupling_size_MHz": 7.11, "highest_NQR_line_MHz": 2.1}, "O3": {"Vzz_1e21_V_per_m2": 12.7, "asymmetry": 0.21, "isotope": "17O", "quadrupole_coupling_size_MHz": 7.89, "highest_NQR_line_MHz": 2.35}, "N": {"Vzz_1e21_V_per_m2": -5.72, "asymmetry": 0.01, "isotope": "14N", "quadrupole_coupling_size_MHz": 2.83, "highest_NQR_line_MHz": 2.13}, "H1": {"Vzz_1e21_V_per_m2": 2.81, "asymmetry": 0.05, "isotope": "2H", "quadrupole_coupling_size_MHz": 0.194, "highest_NQR_line_MHz": 0.148}, "H2": {"Vzz_1e21_V_per_m2": 2.78, "asymmetry": 0.04, "isotope": "2H", "quadrupole_coupling_size_MHz": 0.192, "highest_NQR_line_MHz": 0.146}, "H3": {"Vzz_1e21_V_per_m2": 2.73, "asymmetry": 0.03, "isotope": "2H", "quadrupole_coupling_size_MHz": 0.189, "highest_NQR_line_MHz": 0.143}, "S": {"Vzz_1e21_V_per_m2": -1.83, "asymmetry": 0.11, "isotope": "33S", "quadrupole_coupling_size_MHz": 3.08, "highest_NQR_line_MHz": 1.54}, "F1": {"Vzz_1e21_V_per_m2": 27.5, "asymmetry": 0.02}, "F2": {"Vzz_1e21_V_per_m2": 27.4, "asymmetry": 0.02}, "F3": {"Vzz_1e21_V_per_m2": 27.5, "asymmetry": 0.02}}}, "ground_state": {"method": "r²SCAN+U+rVV10", "program": "dft", "energy_above_hull_meV_per_atom": 286, "magnetic_order": "ferromagnetic", "kind_of_order_is_decided_in_this_method": false}, "notes_on_the_results": {"notes": ["By Löwdin's projections, Mn's d orbitals hold 5.17 electrons, and dxy + dx²−y² − (dxz + dyz)/2 − dz² is 0.00, with z along the axis of Vzz. These counts move charge from anions to cations, so they compare only between sites with like neighbours, and to about 0.03 electron. A positive imbalance makes Vzz more positive, but uneven p orbitals, which aren't counted, often outweigh it.", "The remaining notes are on the crystal's structure and ground state.", "The crystal's relaxation moved far from the starting structure.", "Its volume ends 9% smaller and its cell's c ends 10% shorter than in the measured structure from which it began. The calculation leaves out thermal and zero-point expansion.", "The magnetic order is undecided, since the lowest states are too close to rank with confidence.", "The gap depends on the order: in r²SCAN+U+rVV10 and on the same k-points, another state, with opposed spins and no net moment, has a gap that is 0.16 eV wider."]}, "run_times": {"this_property": ["r²SCAN+U+rVV10 single point with electric field gradients (29 atoms, 120 k-points, spin-polarised): 63 s on 16 vCPUs (AMD EPYC).", "r²SCAN+U+rVV10 single point (29 atoms, 120 k-points, spin-polarised): 76 s on 16 vCPUs (AMD EPYC).", "Together these used 37 vCPU-minutes."]}}